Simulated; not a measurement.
{"formula": "Sr2S", "space_group": "P4/nmm", "property": "orbital make-up of the electronic states", "method": {"name": "r²SCAN+rVV10, with Löwdin's projections of the states", "program": "our DFT code", "known_error": "In our tests on 61 crystals, our DFT code and VASP agreed within 0.05 eV on a centre and 1 point on a share nine times in ten, but another choice of orbitals often changes a share by 10 to 60% of itself, and typically moves a centre by 0.1 eV, or by 0.3 for an early metal's d and 0.7 for a metal's p."}, "notes": ["Our DFT code projects the states on free atoms' orbitals, made orthogonal by Löwdin's method, and our own script averages over energy, so counts and shares are approximate."], "caution": "Some of these results are doubtful; see the notes after them.", "values": {"filled_shells": null, "shares_at_the_fermi_level_percent": null}, "structure": {"origin_choice": 2, "cell": {"a": 4.271, "c": 11.941}, "sites": [["Sr", "2c", 0.25, 0.25, 0.1215], ["Sr", "2c", 0.25, 0.25, 0.6243], ["S", "2c", 0.25, 0.25, 0.3745]], "relaxed_in": "r²SCAN+rVV10", "starting_structure": "a calculated one from the Open Quantum Materials Database"}, "ground_state": {"method": "r²SCAN+rVV10", "program": "our DFT code", "energy_above_hull_meV_per_atom": 76, "magnetic_order": "ferromagnetic", "kind_of_order_is_decided_in_this_method": false}, "notes_on_the_results": {"notes": ["A run for this analysis departs from the ground state's: a moment differs by 0.18 μB. So one of the two isn't converged, or they are in different states. For that reason its figures, which follow, don't count as the crystal's values. Filled states per atom, of the shells that this analysis covers, with their centre, and in brackets their mean energies around the 10% and the 90% mark: S 3p, 5.4 electrons at −4.18 eV (−4.88 to −3.67). Energies are from the Fermi level, and states are counted down to −17 eV. A shell may have gaps between its marks, and a little weight in a distant band can pull either one far out.", "A run for this analysis departs from the ground state's: a moment differs by 0.18 μB. So one of the two isn't converged, or they are in different states. For that reason its figures, which follow, don't count as the crystal's values. States at the Fermi level, per eV and per atom of each element: Sr 4d 0.513 and S 3p 0.020. So the states there are 79% Sr 4d, 2% S 3p and 19% in other orbitals. The d shell of Sr is wide enough to take in part of its neighbours' states, so its share can be too high. All the states, of both spins, per eV and atom: 0.432 at the Fermi level. Below it they average 0.631 over 0.3 eV and 0.349 over 1.5 eV, and above it 0.384 and 0.701. Within 1.5 eV of the Fermi level, and averaged over about 0.1 eV, that density is highest (0.99) at +0.90 eV. It is lowest (0.14) at the lower end of that range.", "The remaining notes are on the crystal's structure and ground state.", "The magnetic order is undecided, since the lowest states are too close to rank with confidence. DFT often gives a metal weak moments that the real one lacks, so this one's may not be real."]}, "run_times": {"this_property": ["Our DFT code, r²SCAN+rVV10 single point with density of states, 4 runs (6 atoms, 1,350-point k-mesh for the density of states, spin-polarised): from 25 s (192 k-points) to 53 s (845 k-points) on 16 vCPUs (AMD EPYC), summing to 2.5 min.", "Of these, the runs added for the analysis of the shells (methods run: r²SCAN+rVV10) used 21 vCPU-minutes.", "Of these, the runs added for the analysis of the Fermi level (methods run: r²SCAN+rVV10) used 20 vCPU-minutes.", "A calculation may also rest on runs that weren't added for it."]}}